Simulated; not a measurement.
{"formula": "Mn(H2SO4)2(HSO4)2", "space_group": "P2_1/c", "property": "phonon spectrum", "method": {"name": "harmonic phonons by finite displacements in r²SCAN+U+rVV10", "program": "The DFT code for the forces and phonopy 4.13 for the interpolation, with our own scripts for the force constants and sums", "known_error": "In our tests of r²SCAN on magnetic insulators, mostly with a U, the highest optical frequency at Γ, without any longitudinal shift, was typically 1% from the measured one and at worst 35% (17 crystals), and the entropy, which lacks the spins' part, up to 22% too low (4)."}, "notes": ["The force constants are from frozen waves at 8 distinct wavevectors, on a superlattice that is at least 10 Å across.", "The LO–TO splitting is from Born charges and ε∞ found by perturbation theory with PBEsol+U, on the crystal as relaxed in PBEsol+U, with a U of 3.9 eV on Mn, so the longitudinal modes and the highest frequency are less sure than the rest.", "The optical frequencies at Γ are without the shift of the longitudinal modes.", "The sums over the modes are given whether or not the crystal survives to each temperature, and leave out anharmonicity, thermal expansion and the spins' part.", "An instability between the calculated wavevectors could be missed, as could a weak one to a uniform strain.", "The Debye temperature is that of a Debye spectrum with the same mean frequency, and can lie far from the usual one, which rests on the sound waves.", "Wavevectors q are in the reciprocal axes of the conventional cell.", "The remaining notes are on the crystal's structure and ground state.", "In our tests on oxides of divalent Mn or Ni, the gap in r²SCAN with a U was mostly too narrow, by up to 1.8 eV.", "r²SCAN+U+rVV10 can choose the wrong magnetic order, or give one to a crystal that really has none."], "caution": "Some of these results are doubtful; see the notes after them.", "values": {"has_imaginary_modes": null, "highest_frequency_cm-1": 3202, "optical_frequencies_at_gamma_cm-1": [34, 49, 50, 60, 63, 63, 70, 71, 76, 77, 82, 87, 88, 89, 98, 100, 100, 105, 105, 106, 112, 116, 118, 121, 122, 128, 129, 132, 142, 147, 148, 148, 164, 170, 174, 181, 187, 195, 198, 208, 213, 223, 228, 233, 235, 235, 237, 248, 250, 265, 270, 402, 404, 404, 409, 412, 415, 416, 416, 430, 433, 437, 441, 442, 444, 449, 450, 537, 537, 537, 541, 542, 545, 546, 550, 554, 558, 562, 562, 568, 570, 570, 571, 577, 581, 581, 587, 613, 615, 615, 620, 710, 711, 776, 776, 808, 809, 816, 817, 888, 892, 901, 906, 908, 911, 912, 917, 924, 925, 925, 929, 981, 981, 1001, 1002, 1044, 1058, 1063, 1083, 1138, 1150, 1152, 1177, 1178, 1207, 1214, 1215, 1216, 1220, 1223, 1226, 1248, 1254, 1260, 1262, 1284, 1286, 1288, 1297, 1308, 1308, 1315, 1321, 1340, 1343, 1358, 1368, 2702, 2702, 2708, 2709, 2870, 2889, 2892, 2995, 3109, 3110, 3132, 3164], "highest_longitudinal_frequency_at_gamma_cm-1": 3202, "frequencies_at_zone_boundary_cm-1": {"q = (0, 1/2, 0)": [22, 22, 32, 32, 51, 51, 60, 60, 67, 67, 71, 71, 77, 77, 88, 88, 92, 92, 100, 100, 107, 107, 110, 110, 116, 116, 119, 119, 132, 132, 137, 137, 145, 145, 158, 158, 170, 170, 187, 187, 205, 205, 215, 215, 224, 224, 237, 237, 240, 240, 245, 245, 270, 270, 405, 405, 407, 407, 414, 414, 416, 416, 434, 434, 443, 443, 446, 446, 447, 447, 537, 537, 541, 541, 546, 546, 551, 551, 557, 557, 562, 562, 569, 569, 572, 572, 579, 579, 584, 584, 613, 613, 619, 619, 710, 710, 776, 776, 808, 808, 816, 816, 891, 891, 904, 904, 911, 911, 914, 914, 925, 925, 930, 930, 981, 981, 1002, 1002, 1061, 1061, 1078, 1078, 1144, 1144, 1176, 1176, 1210, 1210, 1215, 1215, 1220, 1220, 1232, 1232, 1255, 1255, 1261, 1261, 1287, 1287, 1292, 1292, 1309, 1309, 1319, 1319, 1341, 1341, 1364, 1364, 2702, 2702, 2709, 2709, 2879, 2879, 2998, 2998, 3110, 3110, 3164, 3164], "q = (0, 0, 1/2)": [42, 42, 46, 46, 59, 59, 65, 65, 68, 68, 69, 69, 77, 77, 88, 88, 93, 93, 99, 99, 104, 104, 110, 110, 112, 112, 121, 121, 128, 128, 135, 135, 146, 146, 155, 155, 175, 175, 184, 184, 194, 194, 210, 210, 220, 220, 236, 236, 239, 239, 249, 249, 272, 272, 403, 403, 406, 406, 414, 414, 415, 415, 433, 433, 438, 438, 445, 445, 450, 450, 538, 538, 542, 542, 544, 544, 546, 546, 555, 555, 561, 561, 567, 567, 572, 572, 579, 579, 584, 584, 616, 616, 619, 619, 711, 711, 776, 776, 813, 813, 814, 814, 897, 897, 900, 900, 911, 911, 919, 919, 921, 921, 928, 928, 995, 995, 1001, 1001, 1050, 1050, 1077, 1077, 1148, 1148, 1164, 1164, 1191, 1191, 1196, 1196, 1219, 1219, 1222, 1222, 1258, 1258, 1262, 1262, 1279, 1279, 1308, 1308, 1311, 1311, 1318, 1318, 1355, 1355, 1367, 1367, 2706, 2706, 2709, 2709, 2881, 2881, 2923, 2923, 3112, 3112, 3131, 3131], "q = (0, 1/2, 1/2)": [42, 42, 52, 52, 56, 56, 65, 65, 71, 71, 73, 73, 75, 75, 87, 87, 93, 93, 101, 101, 102, 102, 110, 110, 111, 111, 122, 122, 128, 128, 137, 137, 145, 145, 150, 150, 171, 171, 177, 177, 205, 205, 216, 216, 224, 224, 235, 235, 237, 237, 242, 242, 273, 273, 405, 405, 405, 405, 414, 414, 415, 415, 433, 433, 440, 440, 446, 446, 447, 447, 538, 538, 542, 542, 545, 545, 546, 546, 555, 555, 562, 562, 566, 566, 573, 573, 581, 581, 582, 582, 615, 615, 620, 620, 711, 711, 776, 776, 814, 814, 814, 814, 897, 897, 900, 900, 911, 911, 920, 920, 920, 920, 928, 928, 997, 997, 998, 998, 1054, 1054, 1075, 1075, 1152, 1152, 1161, 1161, 1194, 1194, 1194, 1194, 1220, 1220, 1221, 1221, 1260, 1260, 1262, 1262, 1279, 1279, 1306, 1306, 1312, 1312, 1318, 1318, 1358, 1358, 1364, 1364, 2706, 2706, 2708, 2708, 2904, 2904, 2904, 2904, 3113, 3113, 3131, 3131], "q = (1/2, 0, 1/2)": [43, 43, 53, 53, 54, 54, 68, 68, 74, 74, 80, 80, 86, 86, 89, 89, 99, 99, 103, 103, 105, 105, 112, 112, 118, 118, 123, 123, 137, 137, 142, 142, 157, 157, 159, 159, 174, 174, 183, 183, 197, 197, 202, 202, 220, 220, 233, 233, 240, 240, 252, 252, 270, 270, 398, 398, 400, 400, 412, 412, 414, 414, 425, 425, 433, 433, 449, 449, 455, 455, 534, 534, 539, 539, 542, 542, 543, 543, 559, 559, 563, 563, 574, 574, 579, 579, 581, 581, 588, 588, 618, 618, 623, 623, 739, 739, 763, 763, 827, 827, 828, 828, 891, 891, 892, 892, 909, 909, 916, 916, 922, 922, 923, 923, 973, 973, 976, 976, 1069, 1069, 1070, 1070, 1151, 1151, 1161, 1161, 1168, 1168, 1170, 1170, 1233, 1233, 1243, 1243, 1264, 1264, 1273, 1273, 1286, 1286, 1292, 1292, 1310, 1310, 1315, 1315, 1359, 1359, 1378, 1378, 2769, 2769, 2774, 2774, 2862, 2862, 2878, 2878, 3108, 3108, 3120, 3120], "q = (1/2, 1/2, 1/2)": [44, 44, 54, 54, 55, 55, 71, 71, 71, 71, 82, 82, 86, 86, 92, 92, 94, 94, 100, 100, 102, 102, 114, 114, 118, 118, 126, 126, 137, 137, 142, 142, 155, 155, 162, 162, 171, 171, 176, 176, 192, 192, 216, 216, 220, 220, 233, 233, 244, 244, 249, 249, 267, 267, 398, 398, 400, 400, 413, 413, 413, 413, 426, 426, 431, 431, 451, 451, 454, 454, 536, 536, 538, 538, 542, 542, 542, 542, 559, 559, 563, 563, 575, 575, 576, 576, 584, 584, 587, 587, 618, 618, 623, 623, 739, 739, 762, 762, 828, 828, 828, 828, 891, 891, 892, 892, 909, 909, 916, 916, 922, 922, 923, 923, 975, 975, 975, 975, 1069, 1069, 1070, 1070, 1151, 1151, 1161, 1161, 1169, 1169, 1170, 1170, 1234, 1234, 1242, 1242, 1263, 1263, 1273, 1273, 1287, 1287, 1293, 1293, 1310, 1310, 1314, 1314, 1359, 1359, 1378, 1378, 2771, 2771, 2772, 2772, 2863, 2863, 2877, 2877, 3109, 3109, 3120, 3120], "q = (1/2, 0, 0)": [44, 49, 53, 61, 68, 68, 69, 71, 76, 76, 78, 78, 82, 83, 84, 88, 92, 96, 96, 97, 106, 113, 115, 115, 117, 124, 124, 126, 128, 132, 143, 147, 152, 159, 163, 172, 174, 174, 177, 181, 190, 191, 204, 205, 217, 220, 228, 233, 240, 242, 247, 260, 266, 273, 396, 397, 398, 400, 412, 412, 414, 415, 425, 427, 429, 435, 446, 453, 454, 455, 534, 535, 537, 539, 540, 542, 544, 546, 557, 558, 567, 568, 571, 573, 575, 581, 581, 585, 587, 590, 615, 619, 620, 623, 737, 738, 762, 763, 823, 824, 834, 836, 889, 890, 893, 893, 912, 914, 916, 918, 919, 921, 922, 923, 971, 972, 976, 986, 1066, 1066, 1074, 1078, 1148, 1150, 1152, 1165, 1166, 1170, 1172, 1173, 1232, 1237, 1251, 1254, 1255, 1270, 1275, 1275, 1281, 1285, 1285, 1299, 1307, 1309, 1313, 1321, 1356, 1359, 1368, 1377, 2761, 2764, 2784, 2795, 2847, 2861, 2874, 2875, 3107, 3113, 3117, 3118], "q = (1/2, 1/2, 0)": [49, 49, 54, 54, 64, 64, 71, 71, 76, 76, 78, 78, 85, 85, 86, 86, 92, 92, 104, 104, 109, 109, 109, 109, 120, 120, 126, 126, 136, 136, 142, 142, 156, 156, 162, 162, 171, 171, 174, 174, 189, 189, 212, 212, 230, 230, 231, 231, 243, 243, 245, 245, 269, 269, 396, 396, 400, 400, 411, 411, 415, 415, 427, 427, 430, 430, 451, 451, 454, 454, 536, 536, 538, 538, 540, 540, 545, 545, 557, 557, 568, 568, 571, 571, 577, 577, 584, 584, 588, 588, 617, 617, 622, 622, 737, 737, 762, 762, 824, 824, 835, 835, 890, 890, 893, 893, 912, 912, 917, 917, 921, 921, 922, 922, 972, 972, 981, 981, 1066, 1066, 1076, 1076, 1149, 1149, 1157, 1157, 1169, 1169, 1174, 1174, 1234, 1234, 1253, 1253, 1261, 1261, 1275, 1275, 1281, 1281, 1297, 1297, 1308, 1308, 1316, 1316, 1356, 1356, 1374, 1374, 2762, 2762, 2790, 2790, 2852, 2852, 2876, 2876, 3110, 3110, 3118, 3118]}, "dispersion_cm-1": {"(ζ, 0, 0)": {"ζ = 0": [0, 0, 0, 34, 49, 50, 61, 63, 63, 70, 73, 76, 77, 82, 87, 88, 89, "…", 2995, 3109, 3111, 3132, 3169], "ζ = 1/4*": [23, 42, 44, 46, 50, 60, 62, 67, 69, 75, 78, 84, 87, 90, 93, "…", 2926, 3106, 3113, 3125, 3139], "ζ = 1/2": [44, 49, 53, 61, 68, 68, 69, 71, 75, 76, 78, 78, 82, 83, 84, "…", 2875, 3107, 3113, 3117, 3118]}, "(0, ζ, 0)": {"ζ = 0": [0, 0, 0, 34, 49, 52, 60, 63, 63, 70, 71, 76, 78, 82, 87, 88, 89, "…", 3016, 3109, 3111, 3164, 3202], "ζ = 1/4*": [10, 17, 26, 31, 43, 56, 60, 62, 65, 70, 72, 73, 79, 80, 84, "…", 3010, 3109, 3110, 3161, 3187], "ζ = 1/2": [22, 22, 32, 32, 51, 51, 60, 60, 67, 67, 71, 71, 77, 77, 88, 88, 92, 92, 100, 100, 107, 107, 110, 110, 116, 116, 119, 119, 132, 132, "…", 2709, 2709, 2879, 2879, 2998, 2998, 3110, 3110, 3164, 3164]}, "(0, 0, ζ)": {"ζ = 0": [0, 0, 0, 34, 49, 50, 61, 63, 63, 70, 71, 76, 77, 82, 87, 88, 89, "…", 2995, 3109, 3111, 3132, 3164], "ζ = 1/4*": [23, 26, 33, 44, 51, 51, 62, 66, 68, 71, 72, 74, 75, 81, 85, "…", 2966, 3110, 3112, 3130, 3147], "ζ = 1/2": [42, 42, 46, 46, 59, 59, 65, 65, 68, 68, 69, 69, 77, 77, 88, 88, 93, 93, 99, 99, 104, 104, 110, 110, 112, 112, 121, 121, 128, 128, "…", 2709, 2709, 2881, 2881, 2923, 2923, 3112, 3112, 3131, 3131]}}, "density_of_states": {"bin_width_cm-1": 200, "percent_of_modes": [25, 9, 21, 5, 12, 7, 13, 0, 0, 0, 0, 0, 0, 2, 2, 2]}, "mean_frequency_cm-1": 763, "mean_frequency_by_element_cm-1": {"Mn": 184, "H": 1585, "S": 678, "O": 512}, "debye_temperature_of_the_mean_frequency_K": 1463, "widest_gap_cm-1": 1321, "branch_groups": [{"branches": 54, "range_cm-1": [0, 292], "kinetic_energy_percent": {"O": 73, "S": 15, "Mn": 11}}, {"branches": 16, "range_cm-1": [396, 456], "kinetic_energy_percent": {"O": 93}}, {"branches": 20, "range_cm-1": [534, 590], "kinetic_energy_percent": {"O": 73, "S": 22}}, {"branches": 4, "range_cm-1": [613, 624], "kinetic_energy_percent": {"O": 74, "S": 20}}, {"branches": 2, "range_cm-1": [710, 739], "kinetic_energy_percent": {"H": 87, "O": 12}}, {"branches": 2, "range_cm-1": [762, 776], "kinetic_energy_percent": {"H": 87, "O": 12}}, {"branches": 4, "range_cm-1": [808, 836], "kinetic_energy_percent": {"H": 91}}, {"branches": 12, "range_cm-1": [888, 930], "kinetic_energy_percent": {"O": 56, "H": 32, "S": 12}}, {"branches": 4, "range_cm-1": [971, 1014], "kinetic_energy_percent": {"O": 60, "S": 39}}, {"branches": 4, "range_cm-1": [1044, 1083], "kinetic_energy_percent": {"O": 74, "S": 23}}, {"branches": 24, "range_cm-1": [1138, 1325], "kinetic_energy_percent": {"H": 39, "O": 38, "S": 23}}, {"branches": 4, "range_cm-1": [1340, 1380], "kinetic_energy_percent": {"H": 40, "S": 32, "O": 29}}, {"branches": 4, "range_cm-1": [2701, 2821], "kinetic_energy_percent": {"H": 93}}, {"branches": 4, "range_cm-1": [2847, 3016], "kinetic_energy_percent": {"H": 93}}, {"branches": 4, "range_cm-1": [3106, 3202], "kinetic_energy_percent": {"H": 94}}], "zero_point_energy_meV_per_atom": 141.8, "vibrational_free_energy_meV_per_atom": {"50 K": 142, "100 K": 140, "200 K": 131, "298 K": 118, "600 K": 51, "1000 K": -82}, "vibrational_entropy_J_per_K_mol_atoms": {"50 K": 1.9, "100 K": 5.2, "200 K": 10.8, "298 K": 15.4, "600 K": 26.7, "1000 K": 37.1}, "isochoric_heat_capacity_J_per_K_mol_atoms": {"50 K": 3.3, "100 K": 6.2, "200 K": 10.2, "298 K": 13.2, "600 K": 18.8, "1000 K": 21.7}, "isochoric_specific_heat_at_298_K_J_per_g_K": 0.802, "mean_on_site_force_constant_N_per_m": {"Mn": 141, "H": 201, "S": 1287, "O": 429}, "rms_displacement_along_one_axis_at_298_K_Å": null, "rms_displacement_along_one_axis_at_0_K_Å": null, "rms_displacement_by_axis_at_298_K_Å": null}, "structure": {"cell": {"a": 5.104, "b": 15.274, "c": 7.752, "beta": 104.93}, "sites": [["Mn", "2a", 0, 0, 0], ["H", "4e", 0.1539, 0.2267, 0.7915], ["H", "4e", 0.2745, 0.5254, 0.0875], ["H", "4e", 0.4566, 0.7404, 0.8662], ["S", "4e", 0.1407, 0.6698, 0.2498], ["S", "4e", 0.4173, 0.0858, 0.7497], ["O", "4e", 0.0258, 0.1137, 0.1726], ["O", "4e", 0.0328, 0.2429, 0.3584], ["O", "4e", 0.2855, 0.6302, 0.1335], ["O", "4e", 0.2678, 0.0397, 0.5734], ["O", "4e", 0.3005, 0.0576, 0.8925], ["O", "4e", 0.2947, 0.5661, 0.7144], ["O", "4e", 0.3378, 0.7151, 0.4079], ["O", "4e", 0.36, 0.179, 0.7071]], "relaxed_in": "r²SCAN+U+rVV10 (U = 1.7 eV on Mn)", "starting_structure": "a calculated one from the Materials Project"}, "ground_state": {"method": "r²SCAN+U+rVV10", "program": "dft", "energy_above_hull_meV_per_atom": 0, "magnetic_order": "ferromagnetic", "kind_of_order_is_decided_in_this_method": false}, "notes_on_the_results": {"notes": ["No mode is imaginary at the wavevectors that were calculated. Between them the interpolation dips to 17i cm⁻¹ in a few modes, which is probably its own error.", "The zone's boundary is listed only where a wave doubles the cell. The softest mode there has 58% of its kinetic energy on O, 29% on S and 12% on Mn.", "The displacements are unsettled and may be far off, and the sums at 50 to 200 K are less sure than the rest, since they rest on the longest waves, which the interpolation makes too soft.", "A mode at Γ or on the zone's boundary is too soft, beside the calculation's noise, to be sure of its frequency or that it's real.", "The forces are those of its calculated ferromagnetic order at 0 K.", "The dispersion's lines are in the reciprocal axes of the conventional cell, and run from Γ up to the wave that doubles the primitive cell. A point with * is interpolated, which is least sure for the lowest branches, and can make a real mode imaginary. At ζ = 0 the longitudinal modes have their shift for that direction. Here the interpolation may well make the lowest modes too soft. Only the lowest and the highest modes are listed, and … stands for the rest.", "The remaining notes are on the crystal's structure and ground state.", "The magnetic order is undecided, since the lowest states are too close to rank with confidence.", "The gap depends on the order: in r²SCAN+U+rVV10 and on the same k-points, another state, with opposed spins and no net moment, has a gap that is 0.24 eV wider."]}, "run_times": {"this_property": ["r²SCAN+U+rVV10 single point, 375 runs (spin-polarised): from 23 s (54 atoms, 32 k-points) to 3.9 min (108 atoms, 16 k-points) on 16 vCPUs, summing to 5.8 h.", "PBEsol+U single point (54 atoms, 20 k-points, spin-polarised): 17 s on 16 vCPUs (AMD EPYC).", "PBEsol+U relaxation, 3 runs (54 atoms, spin-polarised): from 17 s (16 k-points, 2 steps) to 57 s (20 k-points, 13 steps) on 16 vCPUs (AMD EPYC), summing to 1.8 min.", "PBEsol+U single point with band energies, 2 runs (54 atoms, 64 k-points, spin-polarised): 40 s (bands at 20 k-points) and 48 s (bands at 47 k-points) on 16 vCPUs (AMD EPYC).", "PBEsol+U DFPT permittivity and Born charges with their ground state (54 atoms, 16 k-points, further k-points of its own for the field's response, spin-polarised): 76 s on 16 vCPUs (AMD EPYC).", "phonopy, phonon spectrum and thermal properties from given force constants (54 atoms): 23 s on 4 vCPUs (AMD EPYC).", "phonopy, phonon density of states from given force constants (54 atoms): 7 s on 4 vCPUs (AMD EPYC).", "phonopy, phonon dispersion from given force constants (54 atoms): 3 s on 4 vCPUs (AMD EPYC).", "Together these used 94 vCPU-hours."]}}